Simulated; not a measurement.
{"formula": "Pd6Zn5Al", "space_group": "Immm", "property": "orbital make-up of the electronic states", "method": {"name": "r²SCAN, with Löwdin's projections of the states", "program": "our DFT code", "known_error": "In our tests on 61 crystals, our DFT code and VASP agreed within 0.05 eV on a centre and 1 point on a share nine times in ten, but another choice of orbitals often changes a share by 10 to 60% of itself, and typically moves a centre by 0.1 eV, or by 0.3 for an early metal's d and 0.7 for a metal's p."}, "notes": ["Our DFT code projects the states on free atoms' orbitals, made orthogonal by Löwdin's method, and our own script averages over energy, so counts and shares are approximate.", "A shell's centre is the mean energy of the middle 80% of its filled states, over all its element's atoms, and its marks are the means around their 10% and 90% points. Its count includes its share of the bonds, so a formally empty shell has one too.", "In our tests against measurement (in arXiv:1505.05245 and arXiv:2007.11150), r²SCAN put the d states of Zn and Cd 1.6 to 3.2 eV too high.", "Energies are from the Fermi level, and states are counted down to −12 eV, or −17 for Zn 3d and Al 3p. A shell may have gaps between its marks, so its centre is a mean and needn't be a level. Weight in a distant band can pull a mark far out, and the centre too.", "Densities of states are of both spins, and are converged to about 5%, except beside narrow peaks and in dips. Those at the Fermi level are averaged over about 0.1 eV, so beside a steep edge they take in its tail."], "caution": "Some of these results are doubtful; see the notes after them.", "structure": {"cell": {"a": 4.062, "b": 6.772, "c": 12.176}, "sites": [["Pd", "4g", 0, 0.2586, 0], ["Pd", "8l", 0, 0.2458, 0.3347], ["Zn", "2b", 0, 0.5, 0.5], ["Zn", "4i", 0, 0, 0.1647], ["Zn", "4j", 0.5, 0, 0.3294], ["Al", "2c", 0.5, 0.5, 0]], "relaxed_in": "r²SCAN", "starting_structure": "a calculated one from the Alexandria database"}, "values": {"filled_shells": {"Pd 4d": {"electrons_per_atom": 9.5, "centre_eV": -3.6, "lower_mark_eV": -5.8, "upper_mark_eV": -2.2}, "Zn 3d": {"electrons_per_atom": 10.0, "centre_eV": -7.64, "lower_mark_eV": -8.0, "upper_mark_eV": -6.8}, "Al 3p": {"electrons_per_atom": 2.5, "centre_eV": -4.18, "lower_mark_eV": -7.6, "upper_mark_eV": -0.7}}, "states_at_the_fermi_level_per_eV_per_atom": 0.24, "mean_states_per_eV_per_atom_in_ranges_from_the_fermi_level": {"−1.5 to 0 eV": 0.24, "−0.3 to 0 eV": 0.22, "0 to 0.3 eV": 0.33, "0 to 1.5 eV": 0.31}, "shares_at_the_fermi_level_percent": {"Pd 4d": 29, "Al 3p": 15, "Zn 3d": 1, "the rest": 54}, "states_at_the_fermi_level_per_eV_per_atom_of_its_element": {"Pd 4d": 0.14, "Zn 3d": 0.006, "Al 3p": 0.44}}, "ground_state": {"method": "r²SCAN", "program": "our DFT code", "energy_above_hull_meV_per_atom": 4, "magnetic_order": "none"}, "notes_on_the_results": {"notes": ["Within 1.5 eV of the Fermi level the density of states, per eV and atom and averaged over about 0.1 eV, is highest (0.41) at +0.30 eV. Within 1.5 eV of the Fermi level it is lowest (0.20) at −0.60 eV.", "The rest of the states lies in shells that aren't named, such as most elements' outer s, or in no orbital, as between the atoms. At the Fermi level it is so large that the named shells are a poor description. Most metals' empty p shells aren't projected on, so their neighbours' counts and shares take in part of that weight.", "The remaining notes are on the crystal's structure and ground state.", "The crystal's relaxation moved far from the starting structure."]}, "run_times": {"this_property": ["Our DFT code, r²SCAN single point with density of states (12 atoms, 9×9×9 k-mesh, 17×17×17 k-mesh for the density of states): 60 s on 16 vCPUs (AMD EPYC)."]}}